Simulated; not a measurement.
{"formula": "Rh2CuSn", "space_group": "P4/mmm", "property": "electric field gradients and quadrupole couplings", "method": {"name": "r²SCAN", "program": "dft", "known_error": "In our tests on 74 crystals, 83 quadrupole couplings of various elements lay typically 10% from the measured ones, and within 25% four times in five, though small ones can be far off."}, "notes": ["The gradients are for atoms at rest. Vzz is the tensor's principal value of largest size. A coupling is the size of eQVzz/h, for the isotope's tabulated quadrupole moment Q (Stone, IAEA, INDC(NDS)-0833, 2021).", "Spin–orbit coupling is left out, which can move the gradients at and beside Sn. In our tests it moved some heavy elements' by next to nothing, and Bi's in Bi₂Se₃ by over half."], "caution": "Some of these results are doubtful; see the notes after them.", "structure": {"cell": {"a": 4.298, "c": 3.172}, "sites": [["Rh", "2e", 0, 0.5, 0.5], ["Cu", "1a", 0, 0, 0], ["Sn", "1c", 0.5, 0.5, 0]], "relaxed_in": "r²SCAN", "starting_structure": "a calculated one from the Open Quantum Materials Database"}, "values": {"sites": {"Rh": {"Vzz_1e21_V_per_m2": -6.25, "asymmetry": 0.47}, "Cu": {"Vzz_1e21_V_per_m2": -2.09, "asymmetry": 0.0, "Vzz_axis": "along c", "isotope": "63Cu", "quadrupole_coupling_size_MHz": 11.1, "highest_NQR_line_MHz": 5.55}, "Sn": {"Vzz_1e21_V_per_m2": 5.34, "asymmetry": 0.0}}}, "ground_state": {"method": "r²SCAN", "program": "dft", "energy_above_hull_meV_per_atom": 100, "magnetic_order": "none"}, "notes_on_the_results": {"notes": ["By Löwdin's projections, Cu's d orbitals hold 9.74 electrons, and dxy + dx²−y² − (dxz + dyz)/2 − dz² is −0.03, with z along the axis of Vzz. These counts move charge from anions to cations, so they compare only between sites with like neighbours, and to about 0.03 electron. A positive imbalance makes Vzz more positive, but uneven p orbitals, which aren't counted, often outweigh it.", "At Rh and Sn, a coarser mesh of k-points may change the gradient by up to a quarter, or by 0.04 × 10²¹ V/m² where it is small.", "The remaining notes are on the crystal's structure and ground state.", "The crystal lies 100 meV per atom above another structure of this formula, a measured one (COD 1525353) in space group Fm-3m."]}, "run_times": {"this_property": ["r²SCAN single point with electric field gradients (4 atoms, 16,900 k-points): 33 s on 16 vCPUs (Intel Xeon).", "r²SCAN single point with electric field gradients (4 atoms, 6,656 k-points): 48 s on 4 vCPUs (Intel Xeon).", "r²SCAN single point (4 atoms, 3,388 k-points): 37 s on 4 vCPUs (Intel Xeon).", "Together these used 14 vCPU-minutes."]}}